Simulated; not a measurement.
{"formula": "ZrVO4F", "space_group": "C2/m", "property": "effective masses", "method": {"name": "r²SCAN without spin–orbit coupling or phonons, as the bare bands' conductivity masses, averaged over each edge's carriers at 300 K", "program": "The DFT code and BoltzTraP2 26.3.1", "known_error": "We have no test on bands as narrow as its holes', whose masses depend strongly on the functional, and whose real carriers often hop as small polarons, while in our tests the electrons' masses of 12 semiconductors were 8% off HSE06's."}, "notes": ["A carrier's mass is the harmonic mean over directions.", "The distance to the next band is the least at one k-point, among the states within 0.1 eV of the edge.", "Values are capped at 50 mₑ. A heavier mass is only rough, and the interpolation's noise can make it far too light.", "Coordinates of k are in the reciprocal axes of the conventional cell.", "The remaining notes are on the crystal's structure and ground state.", "In our tests on thirteen oxides of pentavalent V, the gap in r²SCAN was from 13% narrower than the measured one to 30% wider, and more often wider."], "caution": "Some of these results are doubtful; see the notes after them.", "structure": {"cell": {"a": 9.01, "b": 6.784, "c": 6.507, "beta": 108.56}, "sites": [["Zr", "4i", 0.2148, 0, 0.1036], ["V", "4i", 0.3476, 0, 0.71], ["O", "4i", 0.252, 0, 0.4448], ["O", "4i", 0.4578, 0, 0.2356], ["O", "8j", 0.2061, 0.3087, 0.1509], ["F", "4i", 0.0165, 0, 0.8296]], "relaxed_in": "r²SCAN", "starting_structure": "a calculated one from the Alexandria database"}, "values": {"electron_mass_mₑ": 1.7, "electron_masses_by_direction_mₑ": {"along [10−1]": 1.0, "along b": 1.9, "at 19° from [101]": 3.6}, "electron_density_of_states_mass_mₑ": 1.9, "effective_density_of_conduction_states_at_300_K_per_cm3": 6.5e+19, "conduction_bottom_at": "zone-boundary point k = (0, 0, 0.5)", "distance_to_the_next_conduction_band_eV": 0.26, "hole_mass_mₑ": 7.5, "hole_masses_by_direction_mₑ": {"at 8° from c": 3.5, "at 8° from the normal to the bc plane": 8.9, "along b": "over 50"}, "hole_density_of_states_mass_mₑ": 12, "effective_density_of_valence_states_at_300_K_per_cm3": 1.1e+21, "valence_top_at": "Γ", "distance_to_the_next_valence_band_eV": 0.21}, "ground_state": {"method": "r²SCAN", "program": "dft", "energy_above_hull_meV_per_atom": 0, "magnetic_order": "none"}, "notes_on_the_results": {"notes": ["Holes, whose edge lies at Γ: 3.54 mₑ at 8° from c, 8.91 at 8° from the normal to the bc plane and 220 along b, with a harmonic mean of 7.52. Their density-of-states mass, with all bands and valleys, is 12.2 mₑ. At the edge's own wavevector, the next band lies 0.47 eV lower. Among the states within 0.1 eV of the edge, that vertical distance falls to about 0.21 eV.", "HSE06 puts the valence top near k = (0, 0.2, 0), so the holes' masses may differ from these."]}, "run_times": {"this_property": ["r²SCAN single point with band energies, 5 runs (14 atoms, 48 k-points): from 6 s (bands at 88 k-points) to 38 s (bands at 320 k-points) on 16 vCPUs, summing to 1.7 min.", "r²SCAN single point with band energies (14 atoms, 48 k-points, bands at 1 k-point): 10 s on 4 vCPUs (AMD EPYC).", "BoltzTraP2, band interpolation and Boltzmann transport (14 atoms, 6 bands, 480 irreducible k-points): 7 s on 4 vCPUs (AMD EPYC).", "Together these used 29 vCPU-minutes."]}}